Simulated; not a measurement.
{"reaction": "TaCl4(NHtBu) → TaCl4(NH2) + Me2C=CH2", "what": "Loss of an alkene from NHtBu in (tert-butylamido)tetrachlorotantalum, in the gas", "ligands": {"NHtBu": "tert-butylamido", "NH2": "amido"}, "about": "Each species is calculated as one uncharged molecule in vacuum, in its lowest form found, whatever its form in a real solid, liquid or vapour. Molecules are chosen to fill series, and some have never been made.", "series": ["Loss of an alkene from X in TaCl4X, in the gas"], "method": {"program": "The DFT code, in Gaussian basis sets, with all electrons and scalar relativity (X2C).", "structures": "Shapes, conformers and spins were searched with the learned potential OrbMol-v2. The lowest few of each spin were then relaxed in PBE0-D3(BJ), which also gave the harmonic vibrations. That used x2c-TZVPPall on C and H, and the energies' basis on other atoms.", "energies": "Single points on those structures, each with a search for lower electronic states, in x2c-TZVPPall (quadruple zeta from K on) with added diffuse functions, and with no counterpoise correction. Open shells are unrestricted, and so is a singlet where that lowers it. Each species has the spin that is lowest in ωB97M-V, which is the main method. ωB97M(2) is a double hybrid.", "CCSD(T)": "On restricted Hartree–Fock orbitals, in x2c-TZVPPall, plus MP2's change on going to x2c-QZVPPall with added diffuse functions. Hf to Hg instead have cc-pwCVTZ-PP and cc-pwCVQZ-PP, with core potentials. The valence is correlated, with any shells just under it, and the rest is frozen. It isn't extrapolated to a complete basis.", "thermal_terms": "An ideal gas at 1 bar, of rigid rotors with PBE0-D3(BJ)'s unscaled harmonic vibrations. The entropy of modes under about 100 cm⁻¹ is damped by Grimme's formula. Only one conformer counts, so entropies and free energies of floppy molecules are rough. All the methods share these terms, and the spin–orbit shift.", "charges_and_bond_orders": "Intrinsic charges and spin populations come from the DFT code's own form of intrinsic atomic orbitals, and bond orders are Wiberg–Mayer indices in similar orbitals.", "spin_orbit_coupling": "Its shift is that of self-consistent two-component PBE0, in a triple-zeta basis with spin–orbit core potentials on heavy atoms. A light degenerate radical has its first-order lowering instead, and a free F, Cl or Br atom has its hydride's shift plus that lowering (an atom's from the DFT code's built-in PBE atom)."}, "check_against_measurements": "This kind of step is unchecked, as the check had no such case. On 16 measured enthalpies of reductive elimination (of H2, CH4, SiH4 or a halogen, mostly from groups 13 and 14), ωB97M-V is off by a mean of 11 kJ/mol (3.7%), and passes the marks that were set beforehand.", "check_of_the_search": "Of 139 random reactions that were searched again, with 2.5 times the effort and other random starts, 0 of 263 species and 2 of 32 saddles came out over 4 kJ/mol lower. The largest fall in a barrier was 41 kJ/mol (13%). The reaction enthalpies moved by a mean of 0.1 kJ/mol (0.04%). That leaves out 1 whose repeat hadn't ended.", "products_less_reactants": {"enthalpy_at_298_K_kJ_per_mol": {"ωB97M-V": 61.5, "PBE0-D3(BJ)": 69.0, "r²SCAN-D4": 58.8, "ωB97M(2)": 69.3, "CCSD(T)": 66.5}, "agreement": "The 5 values agree on its sign. They span 10 kJ/mol, or 17% of ωB97M-V's.", "its_parts_kJ_per_mol": {"ωB97M-V electronic energy": 70.7, "spin–orbit shift": 0.1, "PBE0-D3(BJ) zero-point energy": -10.4, "heating to 298 K": 1.0}, "PBE0-D3(BJ)_entropy_at_298_K_J_per_mol_K": 178, "ωB97M-V_Gibbs_energy_at_1_bar_kJ_per_mol": {"298 K": 8, "500 K": -30, "700 K": -68}, "D3(BJ)_dispersion's_part_of_PBE0's_value_kJ_per_mol": 21.6}, "barrier": {"path": "One step, in the reactant's spin, in which a hydrogen moves from the alkyl group's second carbon to the ligand's donor atom, whose bond to that group breaks. No other mechanism was searched, and one may be faster.", "no_result": "In 48 tries the learned potential OrbMol-v2 found no saddle point that joins these reactants and products. That doesn't show that there is none."}, "species": [{"species": "TaCl4(NHtBu)", "name": "(tert-butylamido)tetrachlorotantalum", "formula": "C4H10Cl4NTa", "spin": "singlet", "starts_relaxed": {"by the learned potential": 32, "by DFT, until clearly higher": 1}, "in_PBE0-D3(BJ)": {"bonds_to_the_centre": [{"ligand": "Cl", "count": 2, "distances_Å": {"Ta–Cl": 2.302}, "bond_order": 0.94, "relaxed_force_constant_N_per_m": 221, "ligand's_intrinsic_charge_e": -0.32}, {"ligand": "Cl", "count": 1, "distances_Å": {"Ta–Cl": 2.316}, "bond_order": 0.95, "relaxed_force_constant_N_per_m": 217, "ligand's_intrinsic_charge_e": -0.31}, {"ligand": "Cl", "count": 1, "distances_Å": {"Ta–Cl": 2.336}, "bond_order": 0.9, "relaxed_force_constant_N_per_m": 199, "ligand's_intrinsic_charge_e": -0.35}, {"ligand": "NHtBu", "count": 1, "distances_Å": {"Ta–N": 1.917}, "bond_order": 1.22, "relaxed_force_constant_N_per_m": 378, "ligand's_intrinsic_charge_e": -0.09}], "angles_degrees": {"Cl–Ta–Cl": [89, 131, 176], "Cl–Ta–N": [90, 94, 114, 115]}, "centre's_charge_e": {"intrinsic": 1.39, "Bader": 2.64}, "dipole_moment_D": 4.09, "highest_filled_level_eV": -8.24, "orbital_gap_eV": 5.06, "zero_point_energy_kJ_per_mol": 376.0, "entropy_at_298_K_J_per_mol_K": 518, "strongest_harmonic_infrared_bands_[cm⁻¹,km/mol]": [[357, 162], [385, 84], [1015, 123], [1209, 62], [1222, 121]], "atoms_Å": "Ta 0.000 0.000 0.000; Cl -1.622 1.041 1.259; Cl 1.612 0.880 1.411; Cl 1.216 0.746 -1.806; Cl -1.665 -0.738 -1.463; C 2.706 -2.433 0.951; C 1.254 -2.643 1.359; C 1.038 -2.300 2.827; C 0.861 -4.095 1.110; N 0.364 -1.812 0.510; H 2.848 -2.678 -0.102; H 3.019 -1.402 1.111; H 3.353 -3.080 1.547; H 1.301 -1.264 3.034; H -0.005 -2.455 3.107; H 1.663 -2.941 3.451; H 1.482 -4.761 1.710; H -0.182 -4.270 1.386; H 0.998 -4.362 0.060; H -0.292 -2.408 0.016"}}, {"species": "TaCl4(NH2)", "name": "amidotetrachlorotantalum", "formula": "H2Cl4NTa", "spin": "singlet", "starts_relaxed": {"by the learned potential": 24, "by DFT, until clearly higher": 3}, "in_PBE0-D3(BJ)": {"bonds_to_the_centre": [{"ligand": "Cl", "count": 2, "distances_Å": {"Ta–Cl": 2.282}, "bond_order": 0.99, "relaxed_force_constant_N_per_m": 246, "ligand's_intrinsic_charge_e": -0.29}, {"ligand": "Cl", "count": 2, "distances_Å": {"Ta–Cl": 2.318}, "bond_order": 0.94, "relaxed_force_constant_N_per_m": 218, "ligand's_intrinsic_charge_e": -0.32}, {"ligand": "NH2", "count": 1, "distances_Å": {"Ta–N": 1.941}, "bond_order": 1.16, "relaxed_force_constant_N_per_m": 405, "ligand's_intrinsic_charge_e": -0.18}], "angles_degrees": {"Cl–Ta–Cl": [92, 121, 171], "Cl–Ta–N": [85, 86, 119]}, "centre's_charge_e": {"intrinsic": 1.4, "Bader": 2.66}, "dipole_moment_D": 2.25, "highest_filled_level_eV": -8.74, "orbital_gap_eV": 5.41, "zero_point_energy_kJ_per_mol": 82.4, "entropy_at_298_K_J_per_mol_K": 406, "strongest_harmonic_infrared_bands_[cm⁻¹,km/mol]": [[364, 159], [401, 126], [524, 156], [710, 91], [3587, 88]], "atoms_Å": "Ta 0.000 0.000 0.000; Cl -1.663 -0.964 -1.230; Cl 1.634 -0.721 -1.478; Cl 0.573 2.189 -0.295; Cl -1.458 0.521 1.727; N 0.943 -1.061 1.323; H 0.654 -1.136 2.286; H 1.775 -1.595 1.121"}}, {"species": "Me2C=CH2", "name": "isobutene", "formula": "C4H8", "smiles": "C=C(C)C", "spin": "singlet"}], "run_times": ["search over shapes, conformers and spins, with the learned potential OrbMol-v2, 3 runs (8 to 20 atoms): 18 to 132 s each on 4 vCPUs (AMD EPYC, Intel Xeon).", "PBE0-D3(BJ) relaxations and vibrations, in the DFT code (20 atoms): 334 s on 16 vCPUs (AMD EPYC).", "single points in four functionals, with PBE0's charges and bond orders, in the DFT code (20 atoms): 187 s on 16 vCPUs (AMD EPYC).", "PBE0-D3(BJ) relaxations and vibrations, in the DFT code (8 atoms): 350 s on 8 vCPUs (AMD EPYC).", "single points in four functionals, with PBE0's charges and bond orders, in the DFT code (8 atoms): 60 s on 8 vCPUs (AMD EPYC).", "PBE0-D3(BJ) relaxations and vibrations, in the DFT code (12 atoms): 16 s on 4 vCPUs (AMD EPYC).", "single points in four functionals, with PBE0's charges and bond orders, in the DFT code (12 atoms): 53 s on 4 vCPUs (AMD EPYC).", "PBE0 single points without and with spin–orbit coupling, in the DFT code (20 atoms): 55 s on 8 vCPUs (AMD EPYC).", "CCSD(T) in a triple-zeta basis, and MP2 in a quadruple-zeta one, in the DFT code (20 atoms): 31 s on one H200.", "PBE0 single points without and with spin–orbit coupling, in the DFT code, 2 runs (8 to 12 atoms): 4 to 10 s each on 4 vCPUs (AMD EPYC).", "CCSD(T) in a triple-zeta basis, and MP2 in a quadruple-zeta one, in the DFT code (8 atoms): 55 s on 16 vCPUs (AMD EPYC).", "CCSD(T) in a triple-zeta basis, and MP2 in a quadruple-zeta one, in the DFT code (12 atoms): 16 s on 8 vCPUs (AMD EPYC).", "search for the saddle point, with the learned potential OrbMol-v2 (20 atoms): 927 s on 4 vCPUs (AMD EPYC)."]}